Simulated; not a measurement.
{"pair": "Ne–Sn", "atomic_numbers": [10, 50], "series": ["Short-range repulsion between Ne and another atom", "Short-range repulsion between Sn and another atom"], "about": "The energy of two neutral atoms as they're pushed together, over that of the separate atoms in the same method. It sets how an ion scatters and slows in plasma etching, sputtering and implantation. Each value is that of the lowest electronic state found with the nuclei at rest. A real collision can be too fast to stay in that state, and can eject electrons, and in a solid the neighbours change the last few eV.", "method": "All-electron calculations in PySCF, spin-unrestricted, with scalar relativity (spin-free X2C), Gaussian nuclei, density fitting and no spin–orbit coupling. The basis is Dyall's uncontracted all-electron triple-zeta one, to which we added even-tempered diffuse functions, and d and f functions in its gaps. It has no counterpoise correction. Of the functionals, r²SCAN is the main one, and only ωB97M-V has a term for dispersion.", "search": "At each distance r²SCAN searched the spins and the numbers of filled σ, π, δ and φ orbitals, in the like double-zeta basis, with real orbitals and the symmetry C2v. It moved one electron at a time, tried the neighbouring distances' configurations and orbitals, and tried opposite spins on the two atoms. The other methods ranked up to twelve of its configurations within 2 eV of its lowest, in that basis. Its own lowest few and each of theirs were then run in the triple-zeta basis, where each method gives its lowest. They all start from r²SCAN's orbitals, so they can miss a state that it puts higher or lacks, as where Hartree–Fock would part the two spins further, or slide into another of the same symmetry. No solution's stability was tested, so one may be a saddle point, and too high. For each free atom, up to eight within 2 eV were run in every method. A d-block atom was also run from every high-spin filling of its s and d orbitals, and of their hybrids. Under about 100 eV, Hartree–Fock then made a like search of its own for the pair, and gives the lower of its two results. MP2 and CCSD(T) weren't run on that search's states.", "correlated_methods": "CCSD(T) is unrestricted MP2 in the triple-zeta basis, plus the difference between CCSD(T) and MP2 in the double-zeta one, without its highest empty orbitals. For the pair it's the lowest over the configurations that are lowest in r²SCAN, ωB97M-V or MP2. A run with an amplitude over 0.6 has broken down, and isn't counted, for the pair or for an atom. CCSD(T) also needs the same Hartree–Fock determinant in both bases. So under 100 eV it isn't given where a jump in the difference between their MP2 correlation energies suggests otherwise, as at about 0.2% of points. MP2 and CCSD(T) correlate the outer 30 of the 60 electrons, and are given only at distances where a gap still lies between those and the rest. In MP2 tests of four heavy pairs that freeze shallow shells, that raised the repulsion by up to 4% at 20 to 110 eV, and by up to 16% at a few eV.", "formulas": "ZBL, Kr–C and Molière aren't calculations of this pair. They're the general screened Coulomb formulas that simulators of sputtering and implantation use, with the last two on Firsov's screening length, as in SDTrimSP's manual (Mutzke et al., report IPP 2019-02).", "numerical_checks": "A sample of 89 pairs was searched again, about twice as widely. Atoms with open d shells are the hardest to search, and there is one such atom in 39 of those pairs, and two in 14. Of the sample's 1845 distances, the second search was over 0.05 eV lower at 5 (at worst by 0.08 eV, for Mg–La at 2.2 Å, or 4% of its energy of 2.11 eV), and the first at 4 (at worst by 0.12 eV, for Br–Zr at 2 Å, or 7.1% of its energy of -1.67 eV). At 24 test geometries of 12 pairs, a much finer grid, exact integrals on the same density, and dropping fewer nearly dependent functions each moved r²SCAN's repulsion by at most 0.004 eV, and at most 0.7%.", "lab_check": "This sort of pair hasn't been checked against measurements, which we have only for pairs of noble gases. Pairs of noble gases missed our check against 26 curves of 14 pairs, which were fitted to the scattering of fast beams between 1954 and 1974, and mostly come from one review (Leonas, Sov. Phys. Usp. 15, 266 (1973)). At the middles of those curves, from 0.4 to 78 eV, r²SCAN's closest approach is off by a mean 5.4% (the mark was 5%, the signed mean is +3.7% and the worst 13%), CCSD(T)'s by 5.4% and the ZBL formula's by 9.7%. In its changes between pairs, of a mean 0.61 Å, r²SCAN is off by 21% (the mark was a third), with the right sign in 219 of the 222 over 0.1 Å.", "free_atoms_in_r²SCAN": {"Ne": {"spin": 0, "highest_filled_level_eV": -13.97}, "Sn": {"spin": 2, "highest_filled_level_eV": -4.41}}, "energies_eV": [{"distance_Å": 0.2, "r²SCAN": 9126.3, "LDA": 9110.6, "PBE0": 9123.4, "ωB97M-V": 9127.0, "Hartree–Fock": 9135.8, "MP2": 9132.1, "CCSD(T)": 9132.6, "ZBL": 9113.4, "Kr–C": 8919.7, "Molière": 8659.8}, {"distance_Å": 0.25, "r²SCAN": 5614.1, "LDA": 5601.2, "PBE0": 5611.9, "ωB97M-V": 5614.7, "Hartree–Fock": 5621.2, "MP2": 5617.5, "CCSD(T)": 5617.9, "ZBL": 5640.1, "Kr–C": 5561.0, "Molière": 5514.0}, {"distance_Å": 0.3, "r²SCAN": 3697.2, "LDA": 3685.5, "PBE0": 3695.5, "ωB97M-V": 3697.9, "Hartree–Fock": 3704.3, "MP2": 3699.9, "CCSD(T)": 3700.5, "ZBL": 3693.0, "Kr–C": 3668.7, "Molière": 3749.3}, {"distance_Å": 0.35, "r²SCAN": 2578.4, "LDA": 2567.6, "PBE0": 2577.0, "ωB97M-V": 2579.2, "Hartree–Fock": 2586.1, "MP2": 2581.1, "CCSD(T)": 2581.8, "ZBL": 2521.4, "Kr–C": 2519.1, "Molière": 2668.8}, {"distance_Å": 0.4, "r²SCAN": 1854.8, "LDA": 1845.4, "PBE0": 1853.6, "ωB97M-V": 1855.6, "Hartree–Fock": 1861.9, "MP2": 1857.5, "CCSD(T)": 1857.9, "ZBL": 1778.6, "Kr–C": 1783.0, "Molière": 1962.8}, {"distance_Å": 0.45, "r²SCAN": 1345.6, "LDA": 1337.6, "PBE0": 1344.6, "ωB97M-V": 1346.3, "Hartree–Fock": 1351.4, "MP2": 1347.9, "CCSD(T)": 1348.1, "ZBL": 1288.2, "Kr–C": 1293.0, "Molière": 1478.3}, {"distance_Å": 0.5, "r²SCAN": 987.5, "LDA": 980.6, "PBE0": 986.6, "ωB97M-V": 988.1, "Hartree–Fock": 992.8, "MP2": 989.4, "CCSD(T)": 989.6, "ZBL": 953.4, "Kr–C": 956.6, "Molière": 1133.3}, {"distance_Å": 0.6, "r²SCAN": 558.5, "LDA": 553.2, "PBE0": 557.8, "ωB97M-V": 559.1, "Hartree–Fock": 562.7, "MP2": 559.9, "CCSD(T)": 560.1, "ZBL": 549.7, "Kr–C": 549.6, "Molière": 691.4}, {"distance_Å": 0.7, "r²SCAN": 337.1, "LDA": 332.8, "PBE0": 336.4, "ωB97M-V": 337.4, "Hartree–Fock": 340.2, "MP2": 337.9, "CCSD(T)": 338.0, "ZBL": 333.8, "Kr–C": 332.2, "Molière": 436.4}, {"distance_Å": 0.8, "r²SCAN": 215.2, "LDA": 211.6, "PBE0": 214.6, "ωB97M-V": 215.4, "Hartree–Fock": 217.8, "MP2": 215.7, "CCSD(T)": 215.8, "ZBL": 210.7, "Kr–C": 208.8, "Molière": 281.9}, {"distance_Å": 0.9, "r²SCAN": 140.5, "LDA": 137.5, "PBE0": 140.2, "ωB97M-V": 141.1, "Hartree–Fock": 143.3, "MP2": 140.9, "CCSD(T)": 141.3, "ZBL": 137.0, "Kr–C": 135.1, "Molière": 185.2}, {"distance_Å": 1.0, "r²SCAN": 88.76, "LDA": 86.41, "PBE0": 88.55, "ωB97M-V": 89.14, "Hartree–Fock": 90.7, "MP2": 88.96, "CCSD(T)": 89.2, "ZBL": 91.27, "Kr–C": 89.5, "Molière": 123.2}, {"distance_Å": 1.1, "r²SCAN": 55.45, "LDA": 53.75, "PBE0": 55.38, "ωB97M-V": 55.8, "Hartree–Fock": 56.69, "MP2": 55.64, "CCSD(T)": 55.75, "ZBL": 62.04, "Kr–C": 60.34, "Molière": 82.82}, {"distance_Å": 1.2, "r²SCAN": 34.67, "LDA": 33.43, "PBE0": 34.7, "ωB97M-V": 35.0, "Hartree–Fock": 35.52, "MP2": 34.87, "CCSD(T)": 34.91, "ZBL": 42.92, "Kr–C": 41.25, "Molière": 56.14}, {"distance_Å": 1.3, "r²SCAN": 21.84, "LDA": 20.89, "PBE0": 21.93, "ωB97M-V": 22.14, "Hartree–Fock": 22.48, "MP2": 22.05, "CCSD(T)": 22.06, "ZBL": 30.17, "Kr–C": 28.51, "Molière": 38.32}, {"distance_Å": 1.4, "r²SCAN": 13.9, "LDA": 13.16, "PBE0": 14.03, "ωB97M-V": 14.17, "Hartree–Fock": 14.43, "MP2": 14.13, "CCSD(T)": 14.11, "ZBL": 21.52, "Kr–C": 19.88, "Molière": 26.31}, {"distance_Å": 1.5, "r²SCAN": 8.941, "LDA": 8.344, "PBE0": 9.09, "ωB97M-V": 9.184, "Hartree–Fock": 9.424, "MP2": 9.18, "CCSD(T)": 9.155, "ZBL": 15.55, "Kr–C": 13.96, "Molière": 18.16}, {"distance_Å": 1.6, "r²SCAN": 5.813, "LDA": 5.318, "PBE0": 5.97, "ωB97M-V": 6.028, "Hartree–Fock": 6.271, "MP2": 6.055, "CCSD(T)": 6.028, "ZBL": 11.38, "Kr–C": 9.864, "Molière": 12.59}, {"distance_Å": 1.8, "r²SCAN": 2.516, "LDA": 2.156, "PBE0": 2.662, "ωB97M-V": 2.678, "Hartree–Fock": 2.94, "MP2": 2.741, "CCSD(T)": 2.722, "ZBL": 6.299, "Kr–C": 4.992, "Molière": 6.119}, {"distance_Å": 2.0, "r²SCAN": 1.101, "LDA": 0.826, "PBE0": 1.219, "ωB97M-V": 1.215, "Hartree–Fock": 1.47, "MP2": 1.284, "CCSD(T)": 1.278, "ZBL": 3.624, "Kr–C": 2.563, "Molière": 3.011}, {"distance_Å": 2.2, "r²SCAN": 0.469, "LDA": 0.26, "PBE0": 0.558, "ωB97M-V": 0.545, "Hartree–Fock": 0.766, "MP2": 0.602, "CCSD(T)": 0.606, "ZBL": 2.152, "Kr–C": 1.331, "Molière": 1.497}, {"distance_Å": 2.4, "r²SCAN": 0.183, "LDA": 0.028, "PBE0": 0.248, "ωB97M-V": 0.232, "Hartree–Fock": 0.407, "MP2": 0.272, "CCSD(T)": 0.28, "ZBL": 1.312, "Kr–C": 0.697, "Molière": 0.75}, {"distance_Å": 2.6, "r²SCAN": 0.057, "LDA": -0.056, "PBE0": 0.102, "ωB97M-V": 0.086, "Hartree–Fock": 0.217, "MP2": 0.113, "CCSD(T)": 0.121, "ZBL": 0.816, "Kr–C": 0.368, "Molière": 0.379}, {"distance_Å": 2.8, "r²SCAN": 0.004, "LDA": -0.075, "PBE0": 0.035, "ωB97M-V": 0.021, "Hartree–Fock": 0.115, "MP2": 0.038, "CCSD(T)": 0.044, "ZBL": 0.516, "Kr–C": 0.195, "Molière": 0.192}], "closest_approach": {"about": "The turning point of a head-on collision with that energy in the centre-of-mass frame, by interpolating each method's energies.", "values": [{"energy_eV": 1, "distance_Å": {"r²SCAN": 2.023, "LDA": 1.962, "PBE0": 2.051, "ωB97M-V": 2.049, "Hartree–Fock": 2.117, "MP2": 2.066, "CCSD(T)": 2.066, "ZBL": 2.513, "Kr–C": 2.288, "Molière": 2.317}, "formulas'_errors_in_%_of_r²SCAN's_distance": {"ZBL": 24.2, "Kr–C": 13.1, "Molière": 14.5}, "of_the_methods_but_Hartree–Fock": {"spread_in_%_of_r²SCAN's_distance": 5.2, "against_ZBL": "all stop the atoms closer together"}}, {"energy_eV": 3, "distance_Å": {"r²SCAN": 1.758, "LDA": 1.727, "PBE0": 1.77, "ωB97M-V": 1.772, "Hartree–Fock": 1.794, "MP2": 1.777, "CCSD(T)": 1.775, "ZBL": 2.071, "Kr–C": 1.952, "Molière": 2.001}, "formulas'_errors_in_%_of_r²SCAN's_distance": {"ZBL": 17.8, "Kr–C": 11.1, "Molière": 13.9}, "of_the_methods_but_Hartree–Fock": {"spread_in_%_of_r²SCAN's_distance": 2.8, "against_ZBL": "all stop the atoms closer together"}}, {"energy_eV": 10, "distance_Å": {"r²SCAN": 1.474, "LDA": 1.46, "PBE0": 1.478, "ωB97M-V": 1.48, "Hartree–Fock": 1.486, "MP2": 1.48, "CCSD(T)": 1.479, "ZBL": 1.642, "Kr–C": 1.596, "Molière": 1.663}, "formulas'_errors_in_%_of_r²SCAN's_distance": {"ZBL": 11.4, "Kr–C": 8.3, "Molière": 12.8}, "of_the_methods_but_Hartree–Fock": {"spread_in_%_of_r²SCAN's_distance": 1.4, "against_ZBL": "all stop the atoms closer together"}}, {"energy_eV": 30, "distance_Å": {"r²SCAN": 1.231, "LDA": 1.223, "PBE0": 1.232, "ωB97M-V": 1.233, "Hartree–Fock": 1.237, "MP2": 1.233, "CCSD(T)": 1.233, "ZBL": 1.302, "Kr–C": 1.286, "Molière": 1.365}, "formulas'_errors_in_%_of_r²SCAN's_distance": {"ZBL": 5.7, "Kr–C": 4.5, "Molière": 10.9}, "of_the_methods_but_Hartree–Fock": {"spread_in_%_of_r²SCAN's_distance": 0.9, "against_ZBL": "all stop the atoms closer together"}}, {"energy_eV": 100, "distance_Å": {"r²SCAN": 0.974, "LDA": 0.969, "PBE0": 0.974, "ωB97M-V": 0.975, "Hartree–Fock": 0.979, "MP2": 0.975, "CCSD(T)": 0.975, "ZBL": 0.977, "Kr–C": 0.973, "Molière": 1.052}, "formulas'_errors_in_%_of_r²SCAN's_distance": {"ZBL": 0.3, "Kr–C": -0.2, "Molière": 8.0}, "of_the_methods_but_Hartree–Fock": {"spread_in_%_of_r²SCAN's_distance": 0.7, "against_ZBL": "all stop the atoms closer together"}}, {"energy_eV": 300, "distance_Å": {"r²SCAN": 0.725, "LDA": 0.722, "PBE0": 0.725, "ωB97M-V": 0.725, "Hartree–Fock": 0.727, "MP2": 0.726, "CCSD(T)": 0.726, "ZBL": 0.723, "Kr–C": 0.721, "Molière": 0.786}, "formulas'_errors_in_%_of_r²SCAN's_distance": {"ZBL": -0.3, "Kr–C": -0.5, "Molière": 8.3}, "of_the_methods_but_Hartree–Fock": {"spread_in_%_of_r²SCAN's_distance": 0.5, "against_ZBL": "they disagree on the sign"}}, {"energy_eV": 1000, "distance_Å": {"r²SCAN": 0.4979, "LDA": 0.4968, "PBE0": 0.4978, "ωB97M-V": 0.498, "Hartree–Fock": 0.4988, "MP2": 0.4982, "CCSD(T)": 0.4983, "ZBL": 0.4919, "Kr–C": 0.4924, "Molière": 0.524}, "formulas'_errors_in_%_of_r²SCAN's_distance": {"ZBL": -1.2, "Kr–C": -1.1, "Molière": 5.3}, "of_the_methods_but_Hartree–Fock": {"spread_in_%_of_r²SCAN's_distance": 0.3, "against_ZBL": "all stop the atoms farther apart"}}, {"energy_eV": 3000, "distance_Å": {"r²SCAN": 0.3283, "LDA": 0.3278, "PBE0": 0.3282, "ωB97M-V": 0.3283, "Hartree–Fock": 0.3287, "MP2": 0.3284, "CCSD(T)": 0.3285, "ZBL": 0.3266, "Kr–C": 0.3262, "Molière": 0.3322}, "formulas'_errors_in_%_of_r²SCAN's_distance": {"ZBL": -0.5, "Kr–C": -0.6, "Molière": 1.2}, "of_the_methods_but_Hartree–Fock": {"spread_in_%_of_r²SCAN's_distance": 0.2, "against_ZBL": "all stop the atoms farther apart"}}]}, "momentum_transfer_cross_section": {"about": "The classical scattering integral of 1 − cos θ over the impact area, at that energy in the centre-of-mass frame, by our own quadrature. A calculated curve counts only where it's positive, so the pair's attraction is left out. The nuclear stopping is the energy that the moving atom loses to one at rest, integrated over the impact area, and so is that area times half its loss in a head-on collision. It's for the elements' mean masses, and leaves out electronic stopping.", "values": [{"energy_eV": 100, "area_Å²": {"r²SCAN": 3.45, "LDA": 3.42, "PBE0": 3.45, "ωB97M-V": 3.46, "Hartree–Fock": 3.48, "MP2": 3.45, "CCSD(T)": 3.46, "ZBL": 3.59, "Kr–C": 3.55, "Molière": 4.11}, "formulas'_errors_in_%_of_r²SCAN's_area": {"ZBL": 3.9, "Kr–C": 2.9, "Molière": 18.9}, "nuclear_stopping": {"Ne on Sn": {"energy_in_the_laboratory_eV": 117, "eV_Å²": {"r²SCAN": 100.0, "ZBL": 104.0}}, "Sn on Ne": {"energy_in_the_laboratory_eV": 688, "eV_Å²": {"r²SCAN": 590.0, "ZBL": 613.0}}}}, {"energy_eV": 300, "area_Å²": {"r²SCAN": 2.07, "LDA": 2.05, "PBE0": 2.06, "ωB97M-V": 2.07, "Hartree–Fock": 2.08, "MP2": 2.07, "CCSD(T)": 2.07, "ZBL": 2.03, "Kr–C": 2.02, "Molière": 2.4}, "formulas'_errors_in_%_of_r²SCAN's_area": {"ZBL": -1.7, "Kr–C": -2.1, "Molière": 16.1}, "nuclear_stopping": {"Ne on Sn": {"energy_in_the_laboratory_eV": 351, "eV_Å²": {"r²SCAN": 180.0, "ZBL": 177.0}}, "Sn on Ne": {"energy_in_the_laboratory_eV": 2065, "eV_Å²": {"r²SCAN": 1060.0, "ZBL": 1040.0}}}}, {"energy_eV": 1000, "area_Å²": {"r²SCAN": 1.0, "LDA": 0.999, "PBE0": 1.0, "ωB97M-V": 1.01, "Hartree–Fock": 1.01, "MP2": 1.01, "CCSD(T)": 1.01, "ZBL": 0.987, "Kr–C": 0.988, "Molière": 1.15}, "formulas'_errors_in_%_of_r²SCAN's_area": {"ZBL": -1.8, "Kr–C": -1.7, "Molière": 14.6}, "nuclear_stopping": {"Ne on Sn": {"energy_in_the_laboratory_eV": 1170, "eV_Å²": {"r²SCAN": 292.0, "ZBL": 287.0}}, "Sn on Ne": {"energy_in_the_laboratory_eV": 6883, "eV_Å²": {"r²SCAN": 1720.0, "ZBL": 1690.0}}}}, {"energy_eV": 3000, "area_Å²": {"r²SCAN": 0.472, "LDA": 0.47, "PBE0": 0.472, "ωB97M-V": 0.472, "Hartree–Fock": 0.473, "MP2": 0.473, "CCSD(T)": 0.473, "ZBL": 0.46, "Kr–C": 0.46, "Molière": 0.501}, "formulas'_errors_in_%_of_r²SCAN's_area": {"ZBL": -2.6, "Kr–C": -2.5, "Molière": 6.1}, "nuclear_stopping": {"Ne on Sn": {"energy_in_the_laboratory_eV": 3510, "eV_Å²": {"r²SCAN": 412.0, "ZBL": 401.0}}, "Sn on Ne": {"energy_in_the_laboratory_eV": 20648, "eV_Å²": {"r²SCAN": 2420.0, "ZBL": 2360.0}}}}]}, "electronic_states": {"about": "In r²SCAN. The screening is the energy as a share of the bare nuclei's repulsion. The spin is the excess of electrons with one spin over those with the other, or 2S. Where S² is well over S(S + 1), the determinant mixes several spin states, and its spin needn't be the true ground state's. Other methods' spins are given where their lowest configuration's differs. A dipole is positive if the second atom's end is. The next configuration's energy is over the lowest's, and is given only where one that was run lies within 1 eV. It has to differ in its numbers of σ, π, δ or φ electrons, or of doubly filled orbitals.", "values": [{"distance_Å": 0.2, "screening": 0.254, "electrons": "24 σ, 28 π, 8 δ", "spin": 0, "S²": 0.0, "highest_filled_level_eV": -7.76, "dipole_D": -1.28, "starts_tried": 4}, {"distance_Å": 0.25, "screening": 0.195, "electrons": "24 σ, 28 π, 8 δ", "spin": 0, "S²": 0.0, "highest_filled_level_eV": -7.65, "dipole_D": -1.99, "starts_tried": 5}, {"distance_Å": 0.3, "screening": 0.154, "electrons": "24 σ, 28 π, 8 δ", "spin": 0, "S²": 0.0, "highest_filled_level_eV": -7.38, "dipole_D": -2.67, "starts_tried": 5}, {"distance_Å": 0.35, "screening": 0.125, "electrons": "24 σ, 28 π, 8 δ", "spin": 0, "S²": 0.0, "highest_filled_level_eV": -6.59, "dipole_D": -3.42, "starts_tried": 7}, {"distance_Å": 0.4, "screening": 0.103, "electrons": "24 σ, 28 π, 8 δ", "spin": 0, "S²": 0.0, "highest_filled_level_eV": -5.45, "dipole_D": -2.27, "spin_in_other_methods": {"Hartree–Fock": 2}, "next_configuration_eV": 0.28, "starts_tried": 9}, {"distance_Å": 0.45, "screening": 0.0841, "electrons": "24 σ, 28 π, 8 δ", "spin": 0, "S²": 0.0, "highest_filled_level_eV": -4.89, "dipole_D": -1.79, "spin_in_other_methods": {"Hartree–Fock": 2}, "next_configuration_eV": 0.53, "starts_tried": 7}, {"distance_Å": 0.5, "screening": 0.0686, "electrons": "24 σ, 28 π, 8 δ", "spin": 0, "S²": 0.0, "highest_filled_level_eV": -4.84, "dipole_D": -1.19, "starts_tried": 7}, {"distance_Å": 0.6, "screening": 0.0465, "electrons": "24 σ, 28 π, 8 δ", "spin": 0, "S²": 0.0, "highest_filled_level_eV": -5.26, "dipole_D": -0.27, "starts_tried": 7}, {"distance_Å": 0.7, "screening": 0.0328, "electrons": "24 σ, 28 π, 8 δ", "spin": 0, "S²": 0.0, "highest_filled_level_eV": -5.04, "dipole_D": -0.6, "starts_tried": 8}, {"distance_Å": 0.8, "screening": 0.0239, "electrons": "24 σ, 28 π, 8 δ", "spin": 0, "S²": 0.0, "highest_filled_level_eV": -4.73, "dipole_D": -1.11, "next_configuration_eV": 0.63, "starts_tried": 9}, {"distance_Å": 0.9, "screening": 0.0176, "electrons": "25 σ, 27 π, 8 δ", "spin": 2, "S²": 2.01, "highest_filled_level_eV": -3.94, "dipole_D": -3.42, "next_configuration_eV": 0.08, "starts_tried": 17}, {"distance_Å": 1.0, "screening": 0.0123, "electrons": "26 σ, 26 π, 8 δ", "spin": 2, "S²": 2.02, "highest_filled_level_eV": -4.62, "dipole_D": -4.35, "starts_tried": 13}, {"distance_Å": 1.1, "screening": 0.00847, "electrons": "26 σ, 26 π, 8 δ", "spin": 2, "S²": 2.01, "highest_filled_level_eV": -4.26, "dipole_D": -3.98, "starts_tried": 11}, {"distance_Å": 1.2, "screening": 0.00578, "electrons": "26 σ, 26 π, 8 δ", "spin": 2, "S²": 2.01, "highest_filled_level_eV": -4.09, "dipole_D": -3.79, "starts_tried": 10}, {"distance_Å": 1.3, "screening": 0.00394, "electrons": "26 σ, 26 π, 8 δ", "spin": 2, "S²": 2.01, "highest_filled_level_eV": -4.02, "dipole_D": -3.63, "starts_tried": 10}, {"distance_Å": 1.4, "screening": 0.0027, "electrons": "26 σ, 26 π, 8 δ", "spin": 2, "S²": 2.01, "highest_filled_level_eV": -3.99, "dipole_D": -3.44, "starts_tried": 10}, {"distance_Å": 1.5, "screening": 0.00186, "electrons": "26 σ, 26 π, 8 δ", "spin": 2, "S²": 2.01, "highest_filled_level_eV": -4.0, "dipole_D": -3.21, "starts_tried": 10}, {"distance_Å": 1.6, "screening": 0.00129, "electrons": "26 σ, 26 π, 8 δ", "spin": 2, "S²": 2.01, "highest_filled_level_eV": -4.01, "dipole_D": -2.94, "starts_tried": 10}, {"distance_Å": 1.8, "screening": 0.000629, "electrons": "26 σ, 26 π, 8 δ", "spin": 2, "S²": 2.01, "highest_filled_level_eV": -4.07, "dipole_D": -2.36, "starts_tried": 10}, {"distance_Å": 2.0, "screening": 0.000306, "electrons": "26 σ, 26 π, 8 δ", "spin": 2, "S²": 2.01, "highest_filled_level_eV": -4.13, "dipole_D": -1.78, "starts_tried": 10}, {"distance_Å": 2.2, "screening": 0.000143, "electrons": "26 σ, 26 π, 8 δ", "spin": 2, "S²": 2.01, "highest_filled_level_eV": -4.2, "dipole_D": -1.29, "starts_tried": 10}, {"distance_Å": 2.4, "screening": 6.11e-05, "electrons": "26 σ, 26 π, 8 δ", "spin": 2, "S²": 2.01, "highest_filled_level_eV": -4.26, "dipole_D": -0.9, "next_configuration_eV": 0.69, "starts_tried": 10}, {"distance_Å": 2.6, "screening": 2.04e-05, "electrons": "26 σ, 26 π, 8 δ", "spin": 2, "S²": 2.01, "highest_filled_level_eV": -4.31, "dipole_D": -0.6, "next_configuration_eV": 0.45, "starts_tried": 10}, {"distance_Å": 2.8, "screening": 1.51e-06, "electrons": "26 σ, 26 π, 8 δ", "spin": 2, "S²": 2.01, "highest_filled_level_eV": -4.34, "dipole_D": -0.4, "next_configuration_eV": 0.29, "starts_tried": 10}]}, "convergence_with_the_basis": [{"distance_Å": 0.35, "r²SCAN_eV": {"double_zeta": 2605.8, "triple_zeta": 2578.4, "quadruple_zeta": 2574.4}, "triple_over_quadruple_in_%": 0.2}, {"distance_Å": 0.7, "r²SCAN_eV": {"double_zeta": 342.5, "triple_zeta": 337.1, "quadruple_zeta": 336.2}, "triple_over_quadruple_in_%": 0.3}, {"distance_Å": 1.2, "r²SCAN_eV": {"double_zeta": 35.01, "triple_zeta": 34.67, "quadruple_zeta": 34.63}, "triple_over_quadruple_in_%": 0.1}, {"distance_Å": 1.8, "r²SCAN_eV": {"double_zeta": 2.579, "triple_zeta": 2.516, "quadruple_zeta": 2.508}, "triple_over_quadruple_in_%": 0.3}], "against_VASP": {"about": "How close VASP's PAW files can come. These are other runs than those above: r²SCAN without spin and with Fermi smearing of 0.3 eV, for the pair and its atoms, so that both codes treat spin and occupations alike. The values are free energies. VASP had its PBE-made files, a cubic box of 11 Å and the stated cutoff. Its error is against PySCF with all electrons, and includes those of its frozen cores, its overlapping spheres, its cutoff and its box, and that of PySCF's basis. The box's reached 3.5% in tests with Cs, at 3 eV. VASP's error is given as a percentage only where the all-electron repulsion is over 3 eV. A null is a run that didn't converge or finish, as VASP's may not where its spheres overlap far.", "values": [{"distance_Å": 0.8, "all_electrons_eV": 215.1, "VASP_eV": {"Ne and Sn at 400 eV": 115.1, "Ne and Sn_d at 400 eV": 134.5, "Ne_GW and Sn_sv_GW at 900 eV": 252.5}, "error_in_%": {"Ne and Sn at 400 eV": -46.5, "Ne and Sn_d at 400 eV": -37.5, "Ne_GW and Sn_sv_GW at 900 eV": 17.4}}, {"distance_Å": 0.9, "all_electrons_eV": 140.5, "VASP_eV": {"Ne and Sn at 400 eV": 69.39, "Ne and Sn_d at 400 eV": 77.81, "Ne_GW and Sn_sv_GW at 900 eV": 147.9}, "error_in_%": {"Ne and Sn at 400 eV": -50.6, "Ne and Sn_d at 400 eV": -44.6, "Ne_GW and Sn_sv_GW at 900 eV": 5.2}}, {"distance_Å": 1.0, "all_electrons_eV": 89.11, "VASP_eV": {"Ne and Sn at 400 eV": 40.2, "Ne and Sn_d at 400 eV": 47.49, "Ne_GW and Sn_sv_GW at 900 eV": 89.27}, "error_in_%": {"Ne and Sn at 400 eV": -54.9, "Ne and Sn_d at 400 eV": -46.7, "Ne_GW and Sn_sv_GW at 900 eV": 0.2}}, {"distance_Å": 1.1, "all_electrons_eV": 55.76, "VASP_eV": {"Ne and Sn at 400 eV": 23.06, "Ne and Sn_d at 400 eV": 31.78, "Ne_GW and Sn_sv_GW at 900 eV": 55.32}, "error_in_%": {"Ne and Sn at 400 eV": -58.6, "Ne and Sn_d at 400 eV": -43.0, "Ne_GW and Sn_sv_GW at 900 eV": -0.8}}, {"distance_Å": 1.2, "all_electrons_eV": 34.96, "VASP_eV": {"Ne and Sn at 400 eV": 13.97, "Ne and Sn_d at 400 eV": 22.95, "Ne_GW and Sn_sv_GW at 900 eV": 34.82}, "error_in_%": {"Ne and Sn at 400 eV": -60.1, "Ne and Sn_d at 400 eV": -34.3, "Ne_GW and Sn_sv_GW at 900 eV": -0.4}}, {"distance_Å": 1.3, "all_electrons_eV": 22.12, "VASP_eV": {"Ne and Sn at 400 eV": 9.589, "Ne and Sn_d at 400 eV": 17.12, "Ne_GW and Sn_sv_GW at 900 eV": 22.17}, "error_in_%": {"Ne and Sn at 400 eV": -56.6, "Ne and Sn_d at 400 eV": -22.6, "Ne_GW and Sn_sv_GW at 900 eV": 0.2}}, {"distance_Å": 1.4, "all_electrons_eV": 14.17, "VASP_eV": {"Ne and Sn at 400 eV": 7.472, "Ne and Sn_d at 400 eV": 12.63, "Ne_GW and Sn_sv_GW at 900 eV": 14.28}, "error_in_%": {"Ne and Sn at 400 eV": -47.3, "Ne and Sn_d at 400 eV": -10.9, "Ne_GW and Sn_sv_GW at 900 eV": 0.8}}, {"distance_Å": 1.5, "all_electrons_eV": 9.218, "VASP_eV": {"Ne and Sn at 400 eV": 6.151, "Ne and Sn_d at 400 eV": 9.024, "Ne_GW and Sn_sv_GW at 900 eV": 9.313}, "error_in_%": {"Ne and Sn at 400 eV": -33.3, "Ne and Sn_d at 400 eV": -2.1, "Ne_GW and Sn_sv_GW at 900 eV": 1.0}}, {"distance_Å": 1.6, "all_electrons_eV": 6.091, "VASP_eV": {"Ne and Sn at 400 eV": 4.964, "Ne and Sn_d at 400 eV": 6.243, "Ne_GW and Sn_sv_GW at 900 eV": 6.149}, "error_in_%": {"Ne and Sn at 400 eV": -18.5, "Ne and Sn_d at 400 eV": 2.5, "Ne_GW and Sn_sv_GW at 900 eV": 1.0}}, {"distance_Å": 1.8, "all_electrons_eV": 2.797, "VASP_eV": {"Ne and Sn at 400 eV": 2.766, "Ne and Sn_d at 400 eV": 2.911, "Ne_GW and Sn_sv_GW at 900 eV": 2.809}}, {"distance_Å": 2.0, "all_electrons_eV": 1.38, "VASP_eV": {"Ne and Sn at 400 eV": 1.369, "Ne and Sn_d at 400 eV": 1.428, "Ne_GW and Sn_sv_GW at 900 eV": 1.382}}]}, "run_times": ["a free atom's levels in PySCF, in r²SCAN and then Hartree–Fock, to choose its frozen core, 2 runs (1 atoms): 2 to 9 s each on 16 vCPUs (AMD EPYC).", "all-electron runs of a free atom in PySCF: a search of its configurations in r²SCAN, and then LDA, PBE0, ωB97M-V, Hartree–Fock, MP2 and CCSD(T), 2 runs (1 atoms): 15 to 44 s each on 16 vCPUs (AMD EPYC).", "all-electron runs of the pair at each distance in PySCF: a search of its configurations in r²SCAN, and then LDA, PBE0, ωB97M-V, Hartree–Fock, MP2 and CCSD(T) (2 atoms): 1,184 s on 32 vCPUs (Intel Xeon).", "a search of the pair's configurations, in all-electron Hartree–Fock in PySCF (2 atoms): 505 s on 16 vCPUs (AMD EPYC).", "all-electron r²SCAN single points without spin in PySCF, of the pair and its atoms (2 atoms): 58 s on 16 vCPUs (AMD EPYC)."]}